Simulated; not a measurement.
{"formula": "SrIn2I8", "space_group": "C2/m", "property": "electric field gradients and quadrupole couplings", "method": {"name": "r²SCAN+rVV10", "program": "dft", "known_error": "In our tests on 74 crystals, 83 quadrupole couplings of various elements lay typically 10% from the measured ones, and within 25% four times in five, though small ones can be far off."}, "notes": ["The gradients are for atoms at rest. Vzz is the tensor's principal value of largest size. A coupling is the size of eQVzz/h, for the isotope's tabulated quadrupole moment Q (Stone, IAEA, INDC(NDS)-0833, 2021). A site's number counts its element's sites in the structure's order.", "Spin–orbit coupling is left out, which can move the gradients at and beside In and I. In our tests it moved some heavy elements' by next to nothing, and Bi's in Bi₂Se₃ by over half.", "The remaining notes are on the crystal's structure and ground state.", "The gap of a halide in r²SCAN+rVV10 is typically 25 to 35% too narrow, by our tests.", "With spin–orbit coupling a gap in r²SCAN+rVV10 is usually too narrow, so it needn't be nearer the real one than the gap without."], "caution": "The crystal's structure or ground state is in some doubt; see the notes after the results.", "structure": {"cell": {"a": 15.596, "b": 8.728, "c": 7.303, "beta": 93.88}, "sites": [["Sr", "2a", 0, 0, 0], ["In", "4i", 0.1813, 0, 0.6187], ["I", "4i", 0.1852, 0, 0.2429], ["I", "4i", 0.3444, 0, 0.7637], ["I", "8j", 0.0876, 0.2479, 0.7328]], "relaxed_in": "r²SCAN+rVV10", "starting_structure": "a calculated one from the Open Quantum Materials Database"}, "values": {"sites": {"Sr": {"Vzz_1e21_V_per_m2": -1.21, "asymmetry": 0.17, "isotope": "87Sr", "quadrupole_coupling_size_MHz": 8.94, "highest_NQR_line_MHz": 1.49}, "In": {"Vzz_1e21_V_per_m2": -5.05, "asymmetry": 0.54, "isotope": "115In", "quadrupole_coupling_size_MHz": 94.3, "highest_NQR_line_MHz": 15.3}, "I1": {"Vzz_1e21_V_per_m2": 54.9, "asymmetry": 0.26, "Vzz_axis": "along c (towards a neighbouring In)", "isotope": "127I", "quadrupole_coupling_size_MHz": 913, "highest_NQR_line_MHz": 270}, "I2": {"Vzz_1e21_V_per_m2": 68.0, "asymmetry": 0.0, "Vzz_axis": "towards a neighbouring In", "isotope": "127I", "quadrupole_coupling_size_MHz": 1131, "highest_NQR_line_MHz": 339}, "I3": {"Vzz_1e21_V_per_m2": 51.3, "asymmetry": 0.37, "Vzz_axis": "towards a neighbouring In", "isotope": "127I", "quadrupole_coupling_size_MHz": 854, "highest_NQR_line_MHz": 250}}}, "ground_state": {"method": "r²SCAN+rVV10", "program": "dft", "energy_above_hull_meV_per_atom": 33, "magnetic_order": "none"}, "notes_on_the_results": {"notes": ["By Löwdin's projections, I1's p orbital along the axis of Vzz holds 1.50 electrons, and the two across it 1.87 each on average; I2's p orbital along the axis of Vzz holds 1.46 electrons, and the two across it 1.91 each on average; I3's p orbital along the axis of Vzz holds 1.52 electrons, and the two across it 1.86 each on average. These counts move charge from anions to cations, so they compare only between sites with like neighbours, and to about 0.03 electron. In our tests such counts followed large changes of a gradient, but not always those of about 10%.", "The remaining notes are on the crystal's structure and ground state.", "The crystal's relaxation moved far from the starting structure."]}, "run_times": {"this_property": ["r²SCAN+rVV10 single point with electric field gradients (11 atoms, 90 k-points): 9 s on 16 vCPUs (AMD EPYC).", "r²SCAN+rVV10 single point (11 atoms, 90 k-points): 13 s on 16 vCPUs (AMD EPYC).", "Together these used 5.9 vCPU-minutes."]}}